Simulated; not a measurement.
{"property": "migration barrier of a dopant or an impurity", "host": "C", "host_structure": "diamond-cubic", "guest": "Li", "defect": "interstitial Li", "charge": 1, "unpaired_electrons": 0, "choice_of_charge": "Only this charge was tried. It needn't be the stable one at a given Fermi level.", "definition": "The highest point of the lowest path that was found on which the guest can travel without end in at least one direction, counted from the defect's lowest form (a form is a relaxed local minimum), at a fixed charge and spin. As for diffusion in equilibrium, the path needn't pass through that form, though a guest that starts there has to get out of it first. The guest may take a host atom's site while that atom stays beside it (within 3.3 Å for the lowest form, unless the path has a lower one, and about 4.7 Å on the way, or 0.3 Å more in the larger cell). It leaves out the energy to form the defect, and any trapping at others.", "method": "Plane-wave PAW DFT in our DFT code, on the host's r²SCAN lattice, with the supercell fixed and all atoms free. Forms were relaxed from many starts and joined by climbing-image elastic bands, in r²SCAN at 420 eV, in 128 sites with one mean-value k-point. The search then went on from its low forms and hops in 432 sites with the Γ point. In all it took 51 relaxations and 23 bands in r²SCAN. r²SCAN's barrier is from single points on the deciding structures, at 520 eV with one mean-value k-point. HSE06's adds to each of those the change from r²SCAN to HSE06 in the 128-site cell, where both relaxed the forms and the bands. HSE06 had no search of its own. The barrier has no spin polarisation. Single points at 420 eV, with the searches' k-points, then tested the lowest form and the highest saddle against r²SCAN's triplet and, if that lay under 2.5 eV above, against a start with opposite spins. Warnings about magnetism can come from those. A charged cell has a uniform background, and no correction, which would nearly cancel in a barrier. There is no zero-point, thermal, spin–orbit or added dispersion term.", "known_errors": "Against measured barriers of interstitials, r²SCAN missed 13 in covalent semiconductors, mostly silicon, by 0.11 eV on average (at worst 0.75 too low); 5 of H, Li and He in TiO₂, SnO₂ and In₂O₃ by 0.42 eV on average (at worst 1.15 too low); and 10 loosely measured ones, most in nitrides, by 0.43 eV on average (at worst 1.15 too low). HSE06 did about as well. None was of a halogen or in HfO₂, ZrO₂ or Al₂O₃, and a measured barrier can include trapping or be along a harder direction. The search can miss a lower form or path. A second one, with other random starts and twice the effort, moved 3 of 97 barriers by over 0.1 eV. VASP, on the same structures, came within 0.02 eV of 18 r²SCAN barriers of closed-shell defects in hosts with a gap, on average, and 0.11 at worst.", "migration_barrier_eV": {"r2SCAN": 1.9, "HSE06": 1.93}, "r2SCAN_barrier_is_for_travel": "in all three dimensions", "directions": {"about": "These are r²SCAN's as relaxed, and those by extent count from form A. Directions and planes are in the conventional cell, and stand for their equivalents, which together may span more dimensions than one path does. All but the lowest had a lighter search, and so are upper bounds.", "r2SCAN_barriers_by_extent_of_travel_eV": {"in all three dimensions": 1.91}}, "path": {"about": "Structures and energies here are r²SCAN's as relaxed, before the final single points, and energies count from form A. A letter stands for all of a form's copies by symmetry, and a hop may be taken either way. Up to five of the lowest forms are listed, with those on the path. Other atoms than those named may lie well off their sites.", "forms": {"A": {"r2SCAN_energy_eV": 0.0, "is": "Li between the sites. Nearest to the guest are 4 C at 1.63 Å and 6 C at 1.83 Å."}}, "hops": [{"hop": 1, "between": ["A", "A"], "largest_moves": "Li by 1.5 Å", "r2SCAN_energies_along_it_eV": [0.0, 0.88, 1.91, 0.88, 0.0], "is_the_highest": true}], "a_sequence_of_hops_that_repeats": [1], "at_the_highest_saddle": "Nearest to the guest are 6 C at 1.60 Å."}, "r2SCAN_as_relaxed_by_sites_in_the_supercell_eV": {"128": 1.92, "432": 1.91, "128, for the larger cell's form and saddle": 1.92}, "structures": {"about": "The cells are the host's r²SCAN ones. The atoms are those within 4.5 Å of the guest, in Å from it, as r²SCAN relaxed them. The saddle needn't lie beside the lowest form.", "space_group": "Fd-3m (227)", "conventional_cell_ang": [[3.56, 0.0, 0.0], [0.0, 3.56, 0.0], [0.0, 0.0, 3.56]], "supercell_ang": [[0.0, 10.68, 10.68], [10.68, 0.0, 10.68], [10.68, 10.68, 0.0]], "lowest_form": ["Li 0.00 0.00 0.00", "C -0.94 0.94 -0.94", "C 0.94 0.94 0.94", "C 0.94 -0.94 -0.94", "C -0.94 -0.94 0.94", "C 0.00 1.83 0.00", "C -1.83 0.00 0.00", "C 0.00 0.00 -1.83", "C 1.83 0.00 0.00", "C 0.00 -1.83 0.00", "C 0.00 0.00 1.83", "C 0.90 2.69 -0.90", "C 0.90 0.89 -2.69", "C -0.90 2.69 0.90", "C 2.69 0.89 -0.90", "C -2.69 0.89 0.90", "C -0.90 -0.90 -2.69", "C -2.69 -0.90 -0.90", "C -0.90 0.90 2.69", "C 2.69 -0.90 0.90", "C -0.90 -2.69 -0.90", "C 0.90 -2.69 0.90", "C 0.90 -0.90 2.69", "C 1.78 1.78 -1.78", "C -1.78 1.78 1.78", "C -1.78 -1.78 -1.78", "C 1.78 -1.78 1.78", "C -1.80 1.80 -1.80", "C 1.80 1.80 1.80", "C 1.80 -1.80 -1.80", "C -1.80 -1.80 1.80", "C -0.89 2.68 -2.68", "C -2.68 0.89 -2.68", "C -2.68 2.68 -0.89", "C 2.68 2.68 0.89", "C 2.68 -0.89 -2.68", "C 0.89 2.68 2.68", "C 0.89 -2.68 -2.68", "C 2.68 0.89 2.68", "C -2.68 -0.89 2.68", "C 2.68 -2.68 -0.89", "C -2.68 -2.68 0.89", "C -0.89 -2.68 2.68", "C 0.00 3.57 -1.78", "C 0.00 1.78 -3.57", "C -1.79 3.57 0.00", "C 1.79 3.57 0.00", "C -3.57 0.00 -1.78", "C -3.57 1.78 0.00", "C -1.79 0.00 -3.57", "C 0.00 3.57 1.79", "C 1.79 0.00 -3.57", "C 3.57 1.78 0.00", "C 0.00 -1.79 -3.57", "C 3.57 0.00 -1.78", "C -3.57 0.00 1.79", "C 0.00 1.78 3.57", "C -1.78 0.00 3.57", "C -3.57 -1.79 0.00", "C 3.57 0.00 1.79", "C 3.57 -1.79 0.00", "C 0.00 -3.57 -1.78", "C 1.79 0.00 3.57", "C 1.79 -3.57 0.00", "C -1.79 -3.57 0.00", "C 0.00 -3.57 1.79", "C 0.00 -1.79 3.57"], "highest_saddle": ["Li 0.00 0.00 0.00", "C -0.49 -0.49 1.45", "C -0.49 1.45 -0.49", "C 0.49 0.49 -1.45", "C 1.45 -0.49 -0.49", "C -1.45 0.49 0.49", "C 0.49 -1.45 0.49", "C -1.32 -1.32 -1.32", "C 1.32 1.32 1.32", "C -0.44 -2.25 -0.44", "C 0.44 2.25 0.44", "C -2.25 -0.44 -0.44", "C -0.44 -0.44 -2.25", "C 0.44 0.44 2.25", "C 2.25 0.44 0.44", "C -1.36 2.27 -1.36", "C -1.36 -1.36 2.27", "C -2.27 1.36 1.36", "C 1.36 -2.27 1.36", "C 1.36 1.36 -2.27", "C 2.27 -1.36 -1.36", "C -3.13 -1.34 0.45", "C -3.13 0.45 -1.34", "C 3.13 -0.45 1.34", "C -0.45 1.34 3.13", "C 3.13 1.34 -0.45", "C -1.34 0.45 -3.13", "C -1.34 -3.13 0.45", "C 0.45 -1.34 -3.13", "C 0.45 -3.13 -1.34", "C -0.45 3.13 1.34", "C 1.34 3.13 -0.45", "C 1.34 -0.45 3.13", "C -2.23 1.34 -2.23", "C -2.23 -2.23 1.34", "C 1.34 -2.23 -2.23", "C -1.34 2.23 2.23", "C 2.23 2.23 -1.34", "C 2.23 -1.34 2.23", "C -2.22 -2.22 -2.22", "C 2.22 2.22 2.22", "C -0.45 3.14 -2.24", "C -0.45 -2.24 3.14", "C -3.14 2.24 0.45", "C -2.24 -0.45 3.14", "C -2.24 3.14 -0.45", "C 0.45 2.24 -3.14", "C -3.14 0.45 2.24", "C 0.45 -3.14 2.24", "C 2.24 -3.14 0.45", "C 2.24 0.45 -3.14", "C 3.14 -2.24 -0.45", "C 3.14 -0.45 -2.24", "C -0.44 1.34 -4.01", "C -4.01 -0.44 1.34", "C -4.01 1.34 -0.44", "C -1.34 4.01 0.44", "C -0.44 -4.01 1.34", "C 0.44 -1.34 4.01", "C 0.44 4.01 -1.34", "C 1.34 -0.44 -4.01", "C 1.34 -4.01 -0.44", "C -1.34 0.44 4.01", "C 4.01 -1.34 0.44", "C 4.01 0.44 -1.34"]}, "warnings_in_any_run_including_those_set_aside": {"cutoff_below_recommended": "The cutoff of 420 eV is below the recommended 500 eV.", "neb_end_point": "The last end point has a residual force of 0.164 eV/Å, so the barrier from this end point is underestimated.", "lost_moment": "An atom or the cell lost its initial magnetic moment."}, "run_times": ["a first look at one charge, with several r²SCAN relaxations side by side, in our DFT code (129 atoms): 53 s on 16 vCPUs (AMD EPYC).", "a stretch of the search, which is many r²SCAN relaxations and elastic bands, in our DFT code, 2 runs (129 to 433 atoms): 547 to 1,391 s each on 16 vCPUs (AMD EPYC).", "r²SCAN single point, in our DFT code, 2 runs (129 atoms): 13 to 15 s each on 16 vCPUs (AMD EPYC).", "r²SCAN single point, at the higher cutoff and on the finer mesh, in our DFT code, 2 runs (433 atoms): 75 to 84 s each on 16 vCPUs (AMD EPYC).", "relaxations in r²SCAN and then in HSE06, in our DFT code (129 atoms): 42 s on 16 vCPUs (AMD EPYC).", "elastic bands in r²SCAN and then in HSE06, with their ends' relaxations, in our DFT code (129 atoms): 177 s on 16 vCPUs (AMD EPYC).", "HSE06 single point, in our DFT code (129 atoms): 37 s on 16 vCPUs (AMD EPYC).", "r²SCAN single points that test a closed shell against spin-polarised states, in our DFT code, 3 runs (129 to 433 atoms): 39 to 164 s each on 16 vCPUs (AMD EPYC)."]}